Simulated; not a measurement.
{"formula": "Y2Ir4GeSi3", "space_group": "P-4m2", "property": "orbital make-up of the electronic states", "method": {"name": "r²SCAN, with Löwdin's projections of the states", "program": "our DFT code", "known_error": "In our tests on 61 crystals, our DFT code and VASP agreed within 0.05 eV on a centre and 1 point on a share nine times in ten, but another choice of orbitals often changes a share by 10 to 60% of itself, and typically moves a centre by 0.1 eV, or by 0.3 for an early metal's d and 0.7 for a metal's p."}, "notes": ["Our DFT code projects the states on free atoms' orbitals, made orthogonal by Löwdin's method, and our own script averages over energy, so counts and shares are approximate.", "A shell's centre is the mean energy of the middle 80% of its filled states, over all its element's atoms, and its marks are the means around their 10% and 90% points. Its count includes its share of the bonds, so a formally empty shell has one too.", "Energies are from the Fermi level, and states are counted down to −12 eV, or −17 for Y 4d, Ge 4s, Ge 4p and Si 3p. A shell may have gaps between its marks, so its centre is a mean and needn't be a level. Weight in a distant band can pull a mark far out, and the centre too.", "Densities of states are of both spins, and are converged to about 5%, except beside narrow peaks and in dips. Those at the Fermi level are averaged over about 0.1 eV, so beside a steep edge they take in its tail.", "The rest of the states lies in shells that aren't named, such as most elements' outer s, or in no orbital, as between the atoms. Most metals' empty p shells aren't projected on, so their neighbours' counts and shares take in part of that weight.", "The d shell of Y is wide enough to take in part of the neighbours' states, so its weight in the filled states and at the Fermi level can be too high.", "These states are calculated without spin–orbit coupling, which would split Ir 5d."], "values": {"filled_shells": {"Y 4d": {"electrons_per_atom": 2.1, "centre_eV": -2.96, "lower_mark_eV": -8.1, "upper_mark_eV": -0.3}, "Ir 5d": {"electrons_per_atom": 8.1, "centre_eV": -3.45, "lower_mark_eV": -6.0, "upper_mark_eV": -1.5}, "Ge 4s": {"electrons_per_atom": 1.3, "centre_eV": -9.82, "lower_mark_eV": -11.8, "upper_mark_eV": -4.3}, "Ge 4p": {"electrons_per_atom": 2.8, "centre_eV": -4.34, "lower_mark_eV": -8.1, "upper_mark_eV": -0.6}, "Si 3p": {"electrons_per_atom": 2.8, "centre_eV": -4.35, "lower_mark_eV": -6.9, "upper_mark_eV": -1.0}}, "states_at_the_fermi_level_per_eV_per_atom": 0.42, "mean_states_per_eV_per_atom_in_ranges_from_the_fermi_level": {"−1.5 to 0 eV": 0.47, "−0.3 to 0 eV": 0.49, "0 to 0.3 eV": 0.36, "0 to 1.5 eV": 0.38}, "shares_at_the_fermi_level_percent": {"Ir 5d": 33, "Y 4d": 28, "Si 3p": 19, "Ge 4p": 9, "the rest": 11}, "states_at_the_fermi_level_per_eV_per_atom_of_its_element": {"Y 4d": 0.59, "Ir 5d": 0.34, "Ge 4s": 0.02, "Ge 4p": 0.36, "Si 3p": 0.27}}, "structure": {"cell": {"a": 4.13, "c": 9.867}, "sites": [["Y", "2g", 0, 0.5, 0.2523], ["Ir", "1a", 0, 0, 0], ["Ir", "1b", 0.5, 0.5, 0], ["Ir", "2g", 0, 0.5, 0.6331], ["Ge", "1c", 0.5, 0.5, 0.5], ["Si", "1d", 0, 0, 0.5], ["Si", "2g", 0, 0.5, 0.871]], "relaxed_in": "r²SCAN", "starting_structure": "a calculated one from the Alexandria database"}, "ground_state": {"method": "r²SCAN", "program": "our DFT code", "energy_above_hull_meV_per_atom": 21, "magnetic_order": "none"}, "notes_on_the_results": {"notes": ["Within 1.5 eV of the Fermi level the density of states, per eV and atom and averaged over about 0.1 eV, is highest (0.55) at −0.40 eV. Within 1.5 eV of the Fermi level it is lowest (0.30) at +0.45 eV."]}, "run_times": {"this_property": ["Our DFT code, r²SCAN single point with density of states (10 atoms, 324 k-points, 1,792-point k-mesh for the density of states): 25 s on 16 vCPUs (AMD EPYC)."]}}